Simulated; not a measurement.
{"formula": "In(NO3)3", "space_group": "Cc", "property": "Seebeck coefficient against doping and temperature", "of": {"carriers": "holes"}, "method": {"name": "Boltzmann equation at a constant relaxation time, on r²SCAN's bands with spin–orbit coupling", "program": "The DFT code and BoltzTraP2 26.3.1", "known_error": "In our only tests with gaps over 1 eV in r²SCAN, on three oxides and TiCoSb, whose gaps reach 2.2 eV, it fell short of all 14 measured coefficients, typically by a third."}, "notes": ["BoltzTraP2 interpolated the bands from 37 k-points that symmetry leaves distinct, and misses further points near the edges by about 1 meV.", "Each mass is that of one parabolic band with as many holes and the same conductivity or Seebeck coefficient.", "While one sign of carrier conducts, the coefficient depends on how the relaxation time changes with energy, and not on its length. The second set of values has scattering in proportion to the density of states, which in doped crystals missed measurements by more, nearly always falling short, and sometimes had the wrong sign.", "The highest power factor is sought among the dopings of 10¹⁷ to 10²¹ per cm³ that give the coefficient the carriers' own sign, and leave the Fermi level within 0.5 eV of the gap.", "Doping only moves the Fermi level in the static crystal's bands, which is crude at 10²¹ per cm³. Phonon drag and polarons are left out, and whether the crystal can be so doped or so heated isn't calculated.", "The remaining notes are on the crystal's structure and ground state.", "The gap in r²SCAN is typically 20 to 30% too narrow, by our tests."], "caution": "Some of these results are doubtful; see the notes after them.", "structure": {"cell": {"a": 13.713, "b": 7.641, "c": 8.842, "beta": 122.23}, "sites": [["In", "4a", 0, 0.2292, 0], ["N", "4a", 0.0294, 0.4918, 0.7616], ["N", "4a", 0.2309, 0.162, 0.1845], ["N", "4a", 0.4321, 0.4388, 0.6996], ["O", "4a", 0.0424, 0.3321, 0.8116], ["O", "4a", 0.0559, 0.3864, 0.3635], ["O", "4a", 0.1615, 0.0593, 0.0649], ["O", "4a", 0.1908, 0.2958, 0.2156], ["O", "4a", 0.3361, 0.1312, 0.2678], ["O", "4a", 0.3648, 0.3312, 0.5858], ["O", "4a", 0.4074, 0.5103, 0.8023], ["O", "4a", 0.4879, 0.0118, 0.5952], ["O", "4a", 0.5246, 0.4723, 0.7075]], "relaxed_in": "r²SCAN", "starting_structure": "a calculated one from the Alexandria database"}, "values": {"net_doping_per_cm3": [1e+18, 1e+19, 1e+20, 1e+21], "seebeck_coefficient_microvolt_per_K": {"300 K": [742, 543, 344, 133], "600 K": [757, 558, 359, 150], "900 K": [773, 575, 376, 171]}, "seebeck_coefficient_with_scattering_by_density_of_states_microvolt_per_K": {"300 K": [752, 554, 355, 146], "600 K": [762, 563, 364, 154], "900 K": [773, 575, 376, 169]}, "seebeck_coefficient_by_axis_microvolt_per_K": {"best conducting": {"300 K": [746, 548, 348, 137], "600 K": [757, 559, 359, 150], "900 K": [769, 571, 371, 165]}, "second": {"300 K": [686, 487, 287, 75], "600 K": [730, 531, 332, 131], "900 K": [780, 581, 383, 191]}, "third": {"300 K": [805, 607, 410, 218], "600 K": [958, 759, 561, 365], "900 K": [980, 782, 583, 379]}}, "conductivity_over_relaxation_time_1e18_per_ohm_m_s": {"300 K": [0.0033, 0.033, 0.33, 3.0], "600 K": [0.0023, 0.023, 0.23, 2.0], "900 K": [0.0017, 0.017, 0.17, 1.5]}, "conductivity_over_relaxation_time_by_axis_1e18_per_ohm_m_s": {"best conducting": {"300 K": [0.0092, 0.092, 0.91, 8.6], "600 K": [0.0065, 0.065, 0.64, 5.7], "900 K": [0.0047, 0.047, 0.46, 4.1]}, "second": {"300 K": [0.0008, 0.0079, 0.077, 0.52], "600 K": [0.00039, 0.0039, 0.038, 0.3], "900 K": [0.00027, 0.0027, 0.026, 0.22]}, "third": {"300 K": [2.2e-05, 0.00022, 0.0022, 0.024], "600 K": [4.4e-05, 0.00045, 0.0045, 0.052], "900 K": [8.7e-05, 0.00087, 0.0088, 0.098]}}, "fermi_level_below_the_valence_band_top_eV": {"300 K": [-0.18, -0.12, -0.06, 0.01], "600 K": [-0.39, -0.27, -0.15, -0.02], "900 K": [-0.62, -0.44, -0.26, -0.07]}, "conductivity_mass_in_electron_masses": {"300 K": [8.5, 8.5, 8.5, 9.2], "600 K": [12, 12, 12, 14], "900 K": [17, 17, 17, 19]}, "seebeck_mass_in_electron_masses": {"300 K": [6.8, 6.8, 6.7, 5.2], "600 K": [3.8, 3.8, 3.8, 3.1], "900 K": [2.9, 2.9, 2.9, 2.5]}, "highest_power_factor_over_relaxation_time_1e10_W_per_m_K2_s": {"300 K": 6.4, "600 K": 5.1, "900 K": 4.4}, "doping_at_that_power_factor_per_cm3": {"300 K": 5e+20, "600 K": 6e+20, "900 K": 7e+20}, "seebeck_coefficient_at_that_power_factor_microvolt_per_K": {"300 K": 193, "600 K": 202, "900 K": 203}, "gap_of_these_bands_eV": 3.82}, "ground_state": {"method": "r²SCAN", "program": "dft", "energy_above_hull_meV_per_atom": 0, "magnetic_order": "none"}, "notes_on_the_results": {"notes": ["The holes are so heavy that they may hop rather than move in bands, which the calculation assumes.", "The bands have a gap of 3.82 eV, against a gap of 3.82 eV without spin–orbit coupling.", "Within 0.3 eV of their top, the valence bands have maxima at Γ (one valley) and at the zone-boundary point k = (0, 0, 0.5) (one valley, 0.16 eV lower). Here k is in the reciprocal axes of the conventional cell. Valleys with a barrier of under 15 meV between them count as one.", "The values without an axis are for grains of all orientations side by side. In so low a symmetry the axes are the conductivity's principal ones, which are found anew at each doping and temperature. It can conduct under 5% as well along the third as it does at best, so the coefficient there is of little use.", "The remaining notes are on the crystal's structure and ground state.", "The crystal's relaxation moved far from the starting structure."]}, "run_times": {"this_property": ["r²SCAN+SOC single point with band energies, 2 runs (26 atoms, 3×3×3 k-mesh): 45 s (bands at 37 k-points) and 89 s (bands at 32 k-points) on 16 vCPUs.", "BoltzTraP2, band interpolation and Boltzmann transport (26 atoms, 30 bands, 37 irreducible k-points): 8 s on 4 vCPUs (Intel Xeon).", "BoltzTraP2, band interpolation and search for valleys (26 atoms, 30 bands, 37 irreducible k-points): 3 s on 4 vCPUs (Intel Xeon).", "Together these used 36 vCPU-minutes."]}}